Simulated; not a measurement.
{"formula": "Zn4Si2O7(OH)2·H2O", "space_group": "Imm2", "property": "the elastic constants, and the bulk, shear and Young's moduli", "method": {"name": "small strains, starting from the crystal as relaxed in optB88-vdW", "program": "VASP 6.6.1", "run_in": "optB88-vdW", "as_run": ["VASP strained the relaxed crystal, in optB88-vdW."], "in_general": "The cell is strained slightly along each independent direction, its atoms are relaxed, and the elastic constants are read from the stresses, in the ground state's own method and magnetic order. The moduli are Hill's means for a dense polycrystal at 0 K. They say how a perfect crystal gives at first, and nothing of when it yields or breaks. Our DFT code, VASP or ABINIT gives the forces and stresses, and our own scripts fit the constants to them. Outside our DFT code they also relax the atoms, and they correct VASP's stress for its cutoff."}, "notes": ["VASP strained the relaxed crystal, in optB88-vdW."], "caution": "Some of these results are doubtful; see the notes after them.", "values": {"bulk_modulus_in_GPa": null, "shear_modulus_in_GPa": null, "Young's_modulus_in_GPa": null}, "structure": {"cell": {"a": 8.472, "b": 10.793, "c": 5.128}, "sites": [["Zn", "8e", 0.2036, 0.1618, 0], ["H", "4c", 0.3791, 0, 0.1758], ["H", "4c", 0.4107, 0, 0.6491], ["Si", "4d", 0, 0.1462, 0.507], ["O", "2a", 0, 0, 0.5963], ["O", "2b", 0, 0.5, 0.0273], ["O", "4c", 0.307, 0, 0.0269], ["O", "4d", 0, 0.1647, 0.191], ["O", "8e", 0.1606, 0.2055, 0.6343]], "relaxed_in": "optB88-vdW", "starting_structure": "a measured one from the Crystallography Open Database"}, "notes_on_the_results": {"notes": ["Stiffness: a strain of about 1% moves atoms by up to 0.22 Å, too far for the stresses to be taken as linear in it, so there are no reliable elastic constants. The crystal is very soft along that motion, or unstable. Atoms of the site H1 move furthest, one of them roughly along [10−2], under the strain ε₂ = −1%, ε₅ = +1.5% (x along a and y in the plane of a and b).", "A linear fit to the stresses all the same gives, in GPa, C₁₁ = 109, C₁₂ = 80.7, C₁₃ = 52.7, C₂₂ = 139, C₂₃ = 53.2, C₃₃ = 115, C₄₄ = 15.0, C₅₅ = 24.1, C₆₆ = 20.2 (atoms relaxed under strains of about 1%, x along a and y in the plane of a and b). Hill's mean of those gives a bulk modulus of 80.7 GPa and a shear modulus of 22.5 GPa. These numbers may be far off, and don't count as results."]}, "run_times": {"this_calculation": ["The learned potential PET-OMat, finite-difference Hessian to precondition DFT's relaxation, 6 runs (20 atoms): 11 to 18 s each on 4 vCPUs, summing to 91 s.", "VASP, optB88-vdW relaxation in a fixed cell for the elastic constants, 6 runs (20 atoms, 96 k-points): from 2.9 min (3 steps) to 12 min (11 steps) on 32 vCPUs, summing to 39 min.", "Together these used 21 vCPU-hours."]}}